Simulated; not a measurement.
{"formula": "TlBiBr4", "space_group": "C2/c", "property": "band gap", "method": {"name": "HSE06, without phonons or spin–orbit coupling, but for the values that name the coupling", "program": "dft", "known_error": "In our tests on ten halides of Tl or Pb, HSE06 without spin–orbit coupling missed the measured gap by 0.3 eV on average, either way."}, "notes": ["The change that spin–orbit coupling makes to the gap is from HSE06 made self-consistent with it.", "In our tests on five halides of Tl or Pb, HSE06's gap with the coupling was 0.4 to 1.0 eV narrower than the measured one.", "Coordinates of k are in the reciprocal axes of the conventional cell."], "values": {"band_gap_eV": 3.41, "gap_type": "indirect", "valence_top_at": "Γ", "conduction_bottom_at": "zone-boundary point k = (0, 1, 0)", "least_direct_gap_eV": 3.56, "least_direct_gap_at": "zone-boundary point k = (0, 1, 0)", "band_gap_with_spin_orbit_eV": 2.55, "least_direct_gap_with_spin_orbit_eV": 2.71}, "structure": {"cell": {"a": 7.901, "b": 18.714, "c": 6.745, "beta": 116.25}, "sites": [["Tl", "4e", 0, 0.1911, 0.25], ["Bi", "4e", 0, 0.4311, 0.25], ["Br", "8f", 0.2355, 0.4495, 0.715], ["Br", "8f", 0.2361, 0.3288, 0.2042]], "relaxed_in": "r²SCAN+rVV10", "starting_structure": "a calculated one from the Alexandria database"}, "ground_state": {"method": "r²SCAN+rVV10", "program": "dft", "energy_above_hull_meV_per_atom": 52, "band_gap_eV": 2.97, "band_gap_with_spin_orbit_eV": 2.15, "magnetic_order": "none"}, "run_times": {"this_property": ["HSE06 single point with band energies, 2 runs (12 atoms): 73 s (12 k-points, bands at 2 k-points) and 2.0 min (24 k-points, bands at 1 k-point) on 16 vCPUs (AMD EPYC).", "HSE06+SOC single point with band energies (12 atoms, 12 k-points, bands at 2 k-points): 16 min on 16 vCPUs (Intel Xeon).", "Together these used 5.1 vCPU-hours."]}}